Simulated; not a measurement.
{"formula": "Mg14ZnFeO16", "space_group": "P4/mmm", "property": "effective masses", "method": {"name": "r²SCAN+U without spin–orbit coupling or phonons, as the bare bands' conductivity masses, averaged over each edge's carriers at 300 K", "program": "The DFT code and BoltzTraP2 26.3.1"}, "notes": ["A carrier's mass is the harmonic mean over directions.", "The distance to the next band is the least at one k-point, among the states within 0.1 eV of the edge.", "The moments are held in their order, which a real crystal may have lost at 300 K. Another order, even of nearly the same energy, can halve or double a heavy mass.", "Values are capped at 50 mₑ. A heavier mass is only rough, and the interpolation's noise can make it far too light.", "The calculated cell is nearly 32 copies of a smaller one. That folds the bands, so the next band can be the same one, brought from another wavevector.", "These masses can depend strongly on the U, and with the same U two codes differed by a quarter in one of our tests. Real carriers in such a crystal may hop as small polarons, which are left out.", "The remaining notes are on the crystal's structure and ground state.", "In our tests on oxides, the gap in r²SCAN with a U missed measured ones by 0.5 eV on average, and was about as often too wide as too narrow.", "r²SCAN+U can choose the wrong magnetic order, or give one to a crystal that really has none."], "caution": "Some of these results are doubtful; see the notes after them.", "values": {"electron_mass_mₑ": 0.44, "electron_density_of_states_mass_mₑ": 0.41, "effective_density_of_conduction_states_at_300_K_per_cm3": 6.6e+18, "distance_to_the_next_conduction_band_of_its_spin_eV": 0.13, "hole_mass_mₑ": "over 50", "hole_masses_by_direction_mₑ": {"in the ab plane": "over 50", "along c": "over 50"}, "hole_density_of_states_mass_mₑ": 22, "effective_density_of_valence_states_at_300_K_per_cm3": 2.5e+21, "distance_to_the_next_valence_band_of_its_spin_eV": 0.88}, "structure": {"cell": {"a": 8.453, "c": 4.204}, "sites": [["Mg", "2e", 0, 0.5, 0.5], ["Mg", "4k", 0.25, 0.25, 0.5], ["Mg", "4l", 0.2496, 0, 0], ["Mg", "4n", 0.2472, 0.5, 0], ["Zn", "1b", 0, 0, 0.5], ["Fe", "1d", 0.5, 0.5, 0.5], ["O", "1a", 0, 0, 0], ["O", "1c", 0.5, 0.5, 0], ["O", "2f", 0, 0.5, 0], ["O", "4j", 0.2502, 0.2502, 0], ["O", "4m", 0.2523, 0, 0.5], ["O", "4o", 0.244, 0.5, 0.5]], "relaxed_in": "r²SCAN+U (U = 2.5 eV on Fe)", "starting_structure": "a calculated one from the Materials Project"}, "ground_state": {"method": "r²SCAN+U", "program": "dft", "energy_above_hull_meV_per_atom": 10, "magnetic_order": "antiferromagnetic"}, "notes_on_the_results": {"notes": ["Holes: 240 mₑ in the ab plane and 12000 along c, with a harmonic mean of 350. Their density-of-states mass, with all bands and valleys, is 21.7 mₑ. At the edge's own wavevector, the next band of its spin lies 0.99 eV lower. Among the states within 0.1 eV of the edge, that vertical distance falls to about 0.88 eV.", "The remaining notes are on the crystal's structure and ground state.", "The lowest calculated mixture of competing phases rests on the fitted energy of Fe, with which that metal's compounds are usually off by 0.1 eV for each of its atoms, and seldom by over 0.3. Alloys and other metal-rich compounds of Fe are left out in r²SCAN+U, and one of them might lower the mixture."], "on_the_method": {"known_error": "We have no test on magnets or on bands as narrow as its holes', whose masses depend strongly on the functional and the U, and whose real carriers often hop as small polarons."}}, "run_times": {"this_property": ["r²SCAN+U single point with band energies, 6 runs (64 atoms, 5×5×5 k-mesh, spin-polarised): from 32 s (bands at 18 k-points) to 6.5 min (bands at 320 k-points) on 16 vCPUs, summing to 17 min.", "BoltzTraP2, band interpolation and Boltzmann transport (64 atoms, 8 bands, 176 irreducible k-points): 9 s on 4 vCPUs (AMD EPYC).", "Together these used 4.7 vCPU-hours."]}}